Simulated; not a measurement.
{"formula": "NaBa4Pu3O12", "space_group": "C2/m", "property": "Bader charges", "method": {"name": "r²SCAN+U (U = 1 eV on Pu), with Bader's analysis of the density", "program": "our DFT code", "known_error": "In our tests on over 100 crystals, our DFT code's and VASP's mean charges of an element differed by 0.01 e in the median, and by about 0.3 e at most, in perchlorates, where our DFT code's match a calculation with all the electrons."}, "notes": ["Sites are numbered by element in the order of the structure's list, and are given only where an element's atoms differ by 0.05 e or more.", "A Bader charge is not an oxidation state: in a salt it's usually smaller, and in an alloy it also counts how the atoms share the space.", "Our own script averages the atoms' charges, and gives any maximum of the density on a bond between two like atoms of a non-metal or metalloid to those atoms.", "The values leave out spin–orbit coupling.", "The remaining notes are on the crystal's structure and ground state.", "An order of f orbitals can distort a crystal far more here than it really does.", "r²SCAN+U can choose the wrong magnetic order, or give one to a crystal that really has none."], "caution": "The crystal's structure or ground state is in some doubt; see the notes after the results.", "structure": {"cell": {"a": 8.677, "b": 12.351, "c": 7.516, "beta": 125.08}, "sites": [["Na", "2a", 0, 0, 0], ["Ba", "2c", 0, 0, 0.5], ["Ba", "2d", 0, 0.5, 0.5], ["Ba", "4e", 0.25, 0.25, 0], ["Pu", "2b", 0, 0.5, 0], ["Pu", "4f", 0.25, 0.25, 0.5], ["O", "4h", 0, 0.2165, 0.5], ["O", "4i", 0.244, 0, 0.9401], ["O", "8j", 0.0826, 0.373, 0.2455], ["O", "8j", 0.1666, 0.1379, 0.2712]], "relaxed_in": "r²SCAN+U (U = 1 eV on Pu)", "starting_structure": "a calculated one from the Alexandria database"}, "values": {"mean_charges_e": {"Na": 0.88, "Ba": 1.6, "Pu": 2.52, "O": -1.24}, "charges_of_unlike_sites_e": {"O1": -1.29, "O2": -1.19, "O3": -1.29, "O4": -1.18}, "mean_basin_volumes_Å3": {"Na": 8.1, "Ba": 24.3, "Pu": 14.4, "O": 15.1}}, "ground_state": {"method": "r²SCAN+U", "program": "our DFT code", "energy_above_hull_meV_per_atom": 0, "magnetic_order": "ferrimagnetic", "kind_of_order_is_decided_in_this_method": false}, "notes_on_the_results": {"notes": ["The remaining notes are on the crystal's structure and ground state.", "The crystal's relaxation moved far from the starting structure.", "The crystal's relaxation began in space group Im-3m with 20 atoms in the primitive cell, and didn't keep that symmetry.", "The ground state's moments on plutonium are the spins alone, without the orbital moments that spin–orbit coupling brings. The real moments on plutonium, and their order, may be quite different, or they may vanish.", "The magnetic order is undecided, since most of the net moment is that of Pu spins, alone or in chains or layers, on which the other spins' couplings largely cancel, and no order was obtained that differs only in that these alternate.", "The pattern of the opposed spins is in doubt, since the order that was lowest in rougher runs seems to lack a change of structure by which the ground state gained."]}, "run_times": {"this_property": ["Our DFT code, r²SCAN+U single point with Bader charges (20 atoms, 108 k-points, spin-polarised): 97 s on 16 vCPUs (Intel Xeon)."]}}